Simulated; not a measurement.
{"formula": "CuAlTe0.208S1.792", "space_group": "I-42d", "property": "random alloy", "of": {"alloy": "CuAl(Te1-xSx)2", "x": 0.896}, "method": {"name": "r²SCAN+rVV10 on a special quasirandom cell of 96 atoms, at 0 K and without the entropy of mixing; the gap is HSE06's without spin–orbit coupling, self-consistent on one k-point, plus what a dense mesh adds in the end members, and with degenerate band edges averaged", "program": "The DFT code, and icet 4.0 for the arrangement", "known_error": "In our tests on 14 alloys of tetrahedral semiconductors, the gap (with spin–orbit coupling, where that was calculated) was on average 0.2 eV narrower than the measured one (mostly at low temperature)."}, "notes": ["The distances are means over each shared site's 4 nearest atoms.", "The formation energy is relative to fcc Cu, fcc Al, trigonal Te and orthorhombic S₈."], "caution": "Some of these results are doubtful; see the notes after them.", "values": {"band_gap_eV": 2.79, "band_gap_with_spin_orbit_eV": 2.78, "gap_type": null, "bowing_at_this_x_eV": null, "end_members_gaps_in_this_structure_eV": {"CuAlTe2": 2.27, "CuAlS2": 3.14}, "mixing_energy_meV_per_atom": 23.9, "interaction_parameter_eV_per_shared_site": 0.512, "formation_energy_eV_per_atom": -0.885, "density_g_per_cm3": 3.82, "volume_Å3_per_atom": 18.98, "volume_above_vegards_law_percent": -0.1, "mean_nearest_neighbour_distances_Å": {"Cu–Te": 2.54, "Cu–S": 2.31, "Al–Te": 2.55, "Al–S": 2.27}}, "structure": {"cell": {"a": 5.353, "c": 10.6}, "sites": [["Cu", "4a", 0, 0, 0], ["Al", "4b", 0, 0, 0.5], [{"Te": 0.104, "S": 0.896}, "8d", 0.2544, 0.25, 0.125]], "relaxed_in": "r²SCAN+rVV10", "starting_structure": "one between the relaxed CuAlTe2 and CuAlS2, both begun in the structure of CuAlTe2, which is a calculated one from the Materials Project"}, "ground_state": {"method": "r²SCAN+rVV10", "program": "dft", "energy_above_hull_meV_per_atom": 24}, "notes_on_the_results": {"notes": ["The valence top has only 42% of its weight at Γ, unlike an end member's, so the gap counts as neither direct nor indirect. It may be narrower in a larger cell.", "The bowing has no value, since a band edge is unlike the end members'. Taken as they stand, the gaps would give 2.78 eV.", "The structure is the supercell's average, in CuAlTe2's symmetry, and the atoms lie up to 0.36 Å from its sites. A learned potential took the relaxation's first steps, and DFT finished it."]}, "run_times": {"this_property": ["r²SCAN+rVV10 single point, 4 runs (8 atoms): from 4 s (32 k-points) to 13 s (96 k-points) on 4 vCPUs (AMD EPYC), summing to 31 s.", "r²SCAN+rVV10 relaxation (8 atoms, 75 k-points, 5 steps): 21 s on 4 vCPUs (AMD EPYC).", "r²SCAN+rVV10 single point with band energies, 3 runs (8 atoms): from 8 s (75 k-points, bands at 30 k-points) to 10 s (75 k-points, bands at 49 k-points) on 4 vCPUs (AMD EPYC), summing to 26 s.", "r²SCAN+rVV10+SOC single point with band energies, 2 runs (8 atoms): 22 s (12 k-points, bands at 3 k-points) and 31 s (32 k-points, bands at 9 k-points) on 4 vCPUs (AMD EPYC).", "r²SCAN+rVV10+SOC single point with band energies (8 atoms, 32 k-points, with a search for the band edges over many further k-points): 13 s on 16 vCPUs (AMD EPYC).", "The learned potential PET-MAD, first guess at the structure, which DFT may not use (8 atoms): 13 s on 4 vCPUs (AMD EPYC).", "r²SCAN+rVV10 single point, 3 runs (8 atoms): from 9 s (75 k-points, spin-polarised) to 9 s (96 k-points) on 4 vCPUs (AMD EPYC), summing to 27 s.", "r²SCAN+rVV10 relaxation (8 atoms, 75 k-points, 5 steps): 11 s on 4 vCPUs (AMD EPYC).", "r²SCAN+rVV10 relaxation (96 atoms, 2×2×2 k-mesh, 4 steps): 75 s on 16 vCPUs (AMD EPYC).", "r²SCAN+rVV10 single point with band energies, 3 runs (8 atoms): from 7 s (75 k-points, bands at 11 k-points) to 12 s (75 k-points, bands at 61 k-points) on 4 vCPUs (AMD EPYC), summing to 26 s.", "r²SCAN+rVV10 single point with band energies (96 atoms, 1 k-point, bands at 5 k-points): 41 s on 16 vCPUs (AMD EPYC).", "The learned potential PET-MAD, relaxations of the shaken end members, with the choice of their supercell (96 atoms): 69 s on 4 vCPUs (AMD EPYC).", "HSE06 single point with band energies, 2 runs (8 atoms, bands at 3 k-points): 37 s (12 k-points) and 43 s (75 k-points) on 16 vCPUs (AMD EPYC).", "HSE06 single point with band energies, 2 runs (8 atoms, bands at 3 k-points): 11 s (12 k-points) and 13 s (75 k-points) on 16 vCPUs (AMD EPYC).", "icet and the learned potential PET-MAD, search for a special quasirandom structure, and its relaxation to start DFT from (96 atoms): 63 s on 4 vCPUs (AMD EPYC).", "r²SCAN+rVV10+SOC single point with band energies (8 atoms, 12 k-points, bands at 3 k-points): 13 s on 4 vCPUs (AMD EPYC).", "r²SCAN+rVV10+SOC single point with band energies (96 atoms, 1 k-point, bands at 1 k-point): 63 s on 16 vCPUs (AMD EPYC).", "HSE06 single point with unfolded bands (96 atoms, 1 k-point, bands at 2 k-points): 22 min on 16 vCPUs (AMD EPYC).", "Together these used 7.5 vCPU-hours.", "Of these, the runs added for a random alloy's supercell (methods run: r²SCAN+rVV10, a learned potential, HSE06, r²SCAN+rVV10+SOC) used 7.4 vCPU-hours.", "A calculation may also rest on runs that weren't added for it.", "Its runs, timed or not, include those on its pure end members."]}}